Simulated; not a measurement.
{"formula": "VPd2Au2", "space_group": "I4/mmm", "property": "optical response and colour of a metal", "method": {"name": "r²SCAN", "program": "dft", "known_error": "In our tests on 21 metals, its reflectance near 633 nm missed the measured one by 4 percentage points in the median, but by 19 to 28 in copper, TiN and AuAl₂, and in an earlier test by 38 in VN."}, "notes": ["The spectrum is that of independent particles, without local fields or spin–orbit coupling. The free electrons' damping isn't calculated, but taken as 0.1 eV. The transitions between bands are smeared by 0.1 eV, and their lifetimes, which would smooth peaks and dips, are left out.", "A reflectance is a flat surface's at normal incidence, and the colour is that of its mirror reflection in daylight. They and ε are means over polarisations. The film is free-standing and has that mean ε, and the sunlight is AM1.5G. The sphere is far smaller than the wavelength, and a value for a range is a mean over photon energy.", "The lowest plasmon is taken as the first energy at which ε₁ rises through zero with an ε₂ under 2, or under 5 if that zero is sharp.", "The remaining notes are on the crystal's structure and ground state.", "r²SCAN can give a metal moments that are too large, or that the real one lacks, and can choose the wrong order."], "caution": "Some of these results are doubtful; see the notes after them.", "structure": {"cell": {"a": 2.813, "c": 19.96}, "sites": [["V", "2a", 0, 0, 0], ["Pd", "4e", 0, 0, 0.4101], ["Au", "4e", 0, 0, 0.1954]], "relaxed_in": "r²SCAN", "starting_structure": "a calculated one from the Alexandria database"}, "values": {"unscreened_plasma_energy_of_free_electrons_eV": 4.84, "polarisation_of_plasmon_and_onset": "across c", "lowest_plasmon_eV": null, "interband_onset_eV": null, "reflectance_percent": {"450 nm": 54, "550 nm": 64, "633 nm": 64, "650 nm": 64}, "permittivity_at_633_nm": {"ε1": -8.9, "ε2": 23}, "interband_ε2": {"0.5 eV": 120, "0.75 eV": 59, "1 eV": 39, "1.25 eV": 32, "1.5 eV": 27, "2 eV": 22, "3 eV": 14, "5 eV": 5.6}, "plasmonic_quality_−ε1/ε2_at_633_nm": 0.4, "colour_CIELAB": {"L*": 84, "a*": -2, "b*": 7, "C*": 7}, "sunlight_absorbed_by_an_opaque_piece_percent": 32, "daylight_through_a_10_nm_film_percent": 21, "width_of_hyperbolic_range_eV": null, "absorption_of_a_small_sphere_in_water_um2_per_um3": {"400 to 700 nm": 16, "700 to 1350 nm": 4.2}, "mean_interband_ε2_from_800_to_2500_nm": 49}, "ground_state": {"method": "r²SCAN", "program": "dft", "energy_above_hull_meV_per_atom": 27, "magnetic_order": "antiferromagnetic"}, "notes_on_the_results": {"notes": ["The free electrons' plasma energy is 4.84 eV (5.4 across c and 3.4 along c). The plasmon is given for light polarised across c, where the crystal conducts best. That polarisation's ε₁ first rises through zero at 9.50 eV, but with an ε₂ of 2.1 that is too damped to count as a plasmon. With such a loss a zero counts only if its width is under a fifth of its energy, and this one's width is 5.23 eV. That polarisation has no plasmon up to 24 eV.", "For light polarised across c, the ε₂ of the transitions between bands is already over 1 at 0.3 eV, the lowest energy that is looked at, so no onset is given.", "At 633 nm, by axis, ε is −5.1 + 23i across c and −17 + 22i along c. Depending on the polarisation, the reflectance runs from 57 to 72%, a contrast of 15 points.", "The absorption of a small sphere of it in water has no strong, clear peak between 0.5 and 5 eV, but rises to 91 μm² per μm³ by 5 eV. The sphere's plasmon needs ε₁ near −3.5 and a small ε₂.", "Between 0.3 and 8 eV, ε₁ has opposite signs for two polarisations over no range that is 0.05 eV wide, so it isn't hyperbolic.", "r²SCAN puts the filled d bands of Au too high, so any transitions from them begin too low, in a true metal by some tenths of an eV. These are the figures of the magnetic order that is given, and can change much with that order. The plasma energy and colour can be far off if the moments are false. Its magnetic order, with its orbitals, has less symmetry than the structure, and so adds to any difference between polarisations. Domains, or warmth, would average that part out.", "The order of its spins splits polarisations that the structure makes alike, so its contrast between polarisations and any hyperbolic range may owe something to that order, and aren't given as values.", "The remaining notes are on the crystal's structure and ground state.", "In its magnetic order, a distortion strains the crystal by up to 0.6% and shifts atoms by up to 0.01 Å, which is averaged out in the structure that is given."]}, "run_times": {"this_property": ["r²SCAN single point with independent-particle optics (10 atoms, 560 k-points, 280-point k-mesh for the optics, 168 bands, k·p interpolation between the k-points, spin-polarised): 2.4 min on 16 vCPUs (AMD EPYC)."]}}